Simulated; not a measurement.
{"formula": "Na3LaSm2Se6", "space_group": "C2/m", "property": "relaxed structure and formation energy", "method": {"name": "r²SCAN+rVV10", "program": "our DFT code"}, "notes": ["A learned potential took the relaxation's first steps, and DFT finished it. No distortion of lower symmetry was looked for, except any that an order of spins or orbitals brings, so the crystal may be unstable against one.", "The hull is built from a list of measured and predicted phases of these elements, in the same method. Most of those were relaxed by a learned potential and then loosely by DFT, which in a few left the potential's cell as it was.", "A label such as Na1 counts that element's sites, in the structure's order.", "The formation energy is relative to bcc Na, double hcp La, rhombohedral Sm and trigonal Se.", "Our list of phases has no other structure of this formula, so none was compared.", "Sm is calculated as trivalent, with its 4f electrons held in the core, so their moment and levels are left out. Its PAW file is pslibrary's, regenerated with an added f projector that was set by agreement with VASP.", "Holding 4f in the core leaves false steps in formation energy from one lanthanide to the next. The energy above the hull mostly cancels these steps. A frozen 4f shell overstates the lanthanides' contraction. In our r²SCAN tests against measured cells, insulators' volumes were typically 2% too large with Pr or Nd and 1 to 2% too small with Dy to Tm, against 0.5% too large with Y, La or Lu. Sm's empty 4f level may really lie below the conduction band, and narrow the gap.", "The gap in r²SCAN+rVV10 is usually too narrow, unless a real 4f level lies inside it."], "structure": {"cell": {"a": 7.349, "b": 12.733, "c": 7.287, "beta": 109.66}, "sites": [["Na", "2a", 0, 0, 0], ["Na", "4g", 0, 0.3341, 0], ["La", "2d", 0, 0.5, 0.5], ["Sm", "4h", 0, 0.1668, 0.5], ["Se", "4i", 0.2392, 0, 0.7396], ["Se", "8j", 0.25, 0.3297, 0.7387]], "relaxed_in": "r²SCAN+rVV10", "before_relaxation": {"source": "a calculated one from the Alexandria database", "space_group": "C2/m", "cell": {"a": 7.419, "b": 12.852, "c": 7.42, "beta": 109.49}, "sites": [["Na", "2a", 0, 0, 0], ["Na", "4g", 0, 0.3335, 0], ["La", "2d", 0, 0.5, 0.5], ["Sm", "4h", 0, 0.1668, 0.5], ["Se", "4i", 0.2387, 0, 0.7356], ["Se", "8j", 0.2481, 0.3301, 0.7347]]}}, "values": {"formation_energy_eV_per_atom": -1.987, "energy_above_hull_meV_per_atom": 2, "band_gap_eV": 2.24, "gap_is_direct": false, "least_direct_gap_eV": 2.55, "density_g_per_cm3": 5.08, "volume_Å3_per_atom": 26.76, "magnetic_order_without_4f_moments": "none", "dimensions_of_bonding": 3, "is_polar": false, "nearest_neighbours_Å": {"Sm–Se": 2.92, "La–Se": 2.99, "Na–Se": 2.99}, "neighbours": {"Na1": "6 Se (2 at 2.99 and 4 at 3.06 Å) [NaSe₆ octahedron]", "Na2": "6 Se (2 at 3.00, 2 at 3.05 and 2 at 3.06 Å) [NaSe₆ octahedron]", "La": "6 Se (4 at 2.99 and 2 at 3.00 Å) [LaSe₆ octahedron]", "Sm": "6 Se (2 at 2.92 and 4 at 2.93 Å) [SmSe₆ octahedron]", "Se1": "2 Sm at 2.93 Å, 3 Na (1 at 2.99 and 2 at 3.05 Å) and 1 La at 3.00 Å", "Se2": "2 Sm at 2.92 and 2.93 Å, 1 La at 2.99 Å and 3 Na (1 at 3.00 and 2 at 3.06 Å)"}, "lowest_mixture_of_other_formulas": [{"formula": "NaSmSe2", "space_group": "R-3m", "share_of_atoms": 0.667, "formation_energy_eV_per_atom": -1.978, "structure_is_from": "the Materials Project"}, {"formula": "NaLaSe2", "space_group": "R-3m", "share_of_atoms": 0.333, "formation_energy_eV_per_atom": -2.013, "structure_is_from": "the Materials Project"}], "energy_above_that_mixture_meV_per_atom": 2}, "notes_on_the_results": {"notes": ["Through its 6 Se, each Na shares edges with 6 Na, 2 La and 4 Sm, and corners with 2 La and 4 Sm. Through its 6 Se, La shares edges with 6 Na and 6 Sm, and corners with 6 Na. Through its 6 Se, Sm shares edges with 6 Na, 3 La and 3 Sm, and corners with 6 Na.", "No moments survive from a start with parallel spins.", "The band gap is indirect, from a point near k = (0, 0.4, 0) to the zone-boundary point k = (0, 1, 0). At their nearest, the two edges' k-points lie 0.30 Å⁻¹ apart. The least direct gap lies at the zone-boundary point k = (0.5, 0.5, −0.5). Here k is in the reciprocal axes of the conventional cell."], "on_the_method": {"known_error": "On compounds with a large volume per atom in our tests, it missed measured formation enthalpies by 0.06 eV per atom and volumes by 1.7% on average. Its competing phases and elements may have used any of our builds. Put on one zero, their energies agreed within 0.13 meV per atom in nine of ten, but about one magnetic run in fifty ended in another state."}}, "run_times": {"relaxation_and_ground_state": ["The learned potential PET-OMat, first guess at the structure, which DFT may not use (12 atoms): 7 s on 4 vCPUs (Intel Xeon).", "Our DFT code, r²SCAN+rVV10 single point (12 atoms, 3×3×3 k-mesh, spin-polarised): 18 s on 4 vCPUs (Intel Xeon).", "Our DFT code, r²SCAN+rVV10 single point (12 atoms, 5×5×5 k-mesh): 12 s on 16 vCPUs (Intel Xeon).", "Our DFT code, r²SCAN+rVV10 relaxation (12 atoms, 3×3×3 k-mesh, 5 steps): 9 s on 16 vCPUs (Intel Xeon).", "Our DFT code, r²SCAN+rVV10 single point with band energies, 2 runs (12 atoms, 36 k-points): 10 s (bands at 80 k-points) and 10 s (bands at 44 k-points) on 16 vCPUs (Intel Xeon).", "Our DFT code, r²SCAN+rVV10 single point with band energies (12 atoms, 36 k-points, bands at 8 k-points): 20 s on 4 vCPUs (Intel Xeon).", "Together these used 14 vCPU-minutes."]}}